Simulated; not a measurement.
{"material": "Al₀.₈₇₅Ga₀.₁₂₅N/Al₀.₁₂₅Ga₀.₈₇₅N on AlN(0001)", "family": "junctions of wurtzite nitrides and oxides", "design": {"substrate": "AlN", "face": "0001", "first": "Al0.875Ga0.125N", "second": "Al0.125Ga0.875N"}, "junction": "Al₀.₈₇₅Ga₀.₁₂₅N/Al₀.₁₂₅Ga₀.₈₇₅N on AlN(0001)", "substrate": "AlN", "face": "0001", "method": "VASP. Each layer is strained to the substrate's lattice and relaxed in r²SCAN+rVV10. Its band edges are HSE06's, plus the shift that spin–orbit coupling gives the valence edge in r²SCAN. A superlattice of the two, relaxed in r²SCAN, lines them up. An alloy's conduction edge is the centre of its lowest unfolded valley.", "check_against_measurements": {"summary": "Against ten measured wurtzite junctions, all with GaN or ZnO as one side, changes in the barrier for holes were worse than predicting none. That comes from ScAlN on GaN, which missed a second-hand value (Jin et al., 2020, as quoted by Lonergan et al., 2026) by 0.79 eV. Our DFT code gives the same barrier within 0.01, and the cause is unchecked. Scandium was left out of these rules after that was seen. The other nine missed by 0.07 on average, where their measured barriers average only 0.11 and none is over 0.25, so they miss the bar too. Of four barriers for electrons, two came out at about half the measured value, and one at over twice it. Larger barriers are unchecked, and the gaps weren't scored.", "properties": {"barrier for electrons": {"bar": "missed, with only four measured junctions against the six needed, which were 0.18 eV off on barriers that average 0.33", "least_change_taken_as_resolved": "0.35 eV"}, "barrier for holes": {"bar": "missed, with an error in a change of 0.25 eV, or 0.09 without one junction with scandium, where predicting no change has 0.17 and the bar is half of that", "least_change_taken_as_resolved": "0.35 eV"}}, "failed": {"barrier for holes, counting one junction with scandium, which was then left out of the family": "an error in a change of 0.25 eV, against a bar of 0.09 and 0.17 for predicting no change"}}, "limits": "The atoms are at rest and the interfaces abrupt. Each layer is taken as coherent and uniform, whether or not it could be grown so. This method's gaps are mostly too small, by up to about 0.3 eV in cubic III–V compounds, 0.5 in cubic II–VI ones and 0.9 in ZnO, so it can close a narrow gap that is really open. On this polar face the layers' polarisation gives them fields. The barriers are the steps at the interfaces, without those. An alloy's small cell can split its top valence bands without any strain, which lifts its valence edge. The small cell also mixes the valleys, so the conduction edge can lie 0.3 eV above the cell's lowest level, and is then uncertain by about 0.1. The line-up is the mean over two cuts of the alloy's cell, of which the first is shown.", "definition": "A barrier is the step in energy that a carrier meets in passing from the first layer into the second, as the mean of the superlattice's two interfaces. For electrons it is the second layer's conduction edge less the first's, and for holes the first layer's valence edge less the second's.", "barriers_eV": {"HSE06": {"electrons": -1.019, "holes": -0.725}, "HSE06 with spin–orbit coupling": {"electrons": -1.019, "holes": -0.723}}, "alignment_as_calculated": "of type I, with both carriers in the second layer", "fields_along_0001_in_the_superlattices_layers_MV_per_cm": [4.1, -4.1], "first_layer": {"material": "Al0.875Ga0.125N", "cell": "one special quasirandom structure of 32 atoms", "unstrained_a_by_Vegards_law_A": 3.112, "mean_strain_in_plane_percent": -0.32, "strain_along_growth_axis_percent": 0.25, "mean_tensile_stress_in_plane_GPa": -1.5, "mean_bond_lengths_A": {"Al–N": 1.886, "Ga–N": 1.937}, "band_gap_eV": {"HSE06": 5.328, "HSE06 with spin–orbit coupling": 5.327}, "HSE06_valleys_above_conduction_edge_eV": {"Γ": [0.0], "U": [0.86, 0.86, 0.86], "K": [1.01], "M": [1.7, 1.74, 1.7]}, "r2SCAN_splitting_of_top_two_valence_bands_by_strain_and_the_cells_low_symmetry_eV": 0.08, "structure_before_relaxing": {"cell_A": [[6.204, 0.0, 0.0], [-3.102, 5.373, 0.0], [0.0, 0.0, 10.011]], "symbols": ["Al", "N", "Al", "N", "Al", "N", "Al", "N", "Al", "N", "Al", "N", "Al", "N", "Al", "N", "Al", "N", "Al", "N", "Al", "N", "Ga", "N", "Al", "N", "Al", "N", "Ga", "N", "Al", "N"], "positions_A": [[-0.0, 1.791, 1.251], [-0.0, 1.791, 3.129], [1.551, 0.895, 3.754], [1.551, 0.895, 0.626], [-0.0, 1.791, 6.257], [-0.0, 1.791, 8.134], [1.551, 0.895, 8.76], [1.551, 0.895, 5.631], [-1.551, 4.477, 1.251], [-1.551, 4.477, 3.129], [-0.0, 3.582, 3.754], [-0.0, 3.582, 0.626], [-1.551, 4.477, 6.257], [-1.551, 4.477, 8.134], [-0.0, 3.582, 8.76], [-0.0, 3.582, 5.631], [3.102, 1.791, 1.251], [3.102, 1.791, 3.129], [4.653, 0.895, 3.754], [4.653, 0.895, 0.626], [3.102, 1.791, 6.257], [3.102, 1.791, 8.134], [4.653, 0.895, 8.76], [4.653, 0.895, 5.631], [1.551, 4.477, 1.251], [1.551, 4.477, 3.129], [3.102, 3.582, 3.754], [3.102, 3.582, 0.626], [1.551, 4.477, 6.257], [1.551, 4.477, 8.134], [3.102, 3.582, 8.76], [3.102, 3.582, 5.631]]}, "structure_after_relaxing": {"cell_A": [[6.204, 0.0, 0.0], [-3.102, 5.373, 0.0], [0.0, 0.0, 10.017]], "symbols": ["Al", "N", "Al", "N", "Al", "N", "Al", "N", "Al", "N", "Al", "N", "Al", "N", "Al", "N", "Al", "N", "Al", "N", "Al", "N", "Ga", "N", "Al", "N", "Al", "N", "Ga", "N", "Al", "N"], "positions_A": [[0.008, 1.793, 1.251], [0.006, 1.791, 3.143], [1.551, 0.893, 3.743], [1.551, 0.896, 0.635], [0.003, 1.792, 6.236], [0.034, 1.812, 8.132], [1.551, 0.895, 8.751], [1.551, 0.892, 5.644], [-1.551, 4.479, 1.239], [-1.551, 4.481, 3.133], [-0.004, 3.581, 3.732], [-0.002, 3.58, 0.645], [-1.551, 4.478, 6.247], [-1.551, 4.477, 8.154], [-0.007, 3.579, 8.763], [-0.037, 3.564, 5.622], [3.094, 1.793, 1.251], [3.096, 1.791, 3.143], [4.653, 0.898, 3.729], [4.653, 0.898, 0.707], [3.099, 1.792, 6.236], [3.068, 1.812, 8.132], [4.653, 0.904, 8.773], [4.653, 0.935, 5.626], [1.551, 4.47, 1.249], [1.551, 4.474, 3.148], [3.106, 3.581, 3.732], [3.104, 3.58, 0.645], [1.551, 4.475, 6.242], [1.551, 4.44, 8.191], [3.109, 3.579, 8.763], [3.139, 3.564, 5.622]]}}, "second_layer": {"material": "Al0.125Ga0.875N", "cell": "one special quasirandom structure of 32 atoms", "unstrained_a_by_Vegards_law_A": 3.172, "mean_strain_in_plane_percent": -2.21, "strain_along_growth_axis_percent": 1.15, "mean_tensile_stress_in_plane_GPa": -10.7, "mean_bond_lengths_A": {"Al–N": 1.874, "Ga–N": 1.925}, "band_gap_eV": {"HSE06": 3.584, "HSE06 with spin–orbit coupling": 3.584}, "HSE06_valleys_above_conduction_edge_eV": {"Γ": [0.0], "U": [1.81, 1.82, 1.81], "K": [2.38], "M": [3.08, 3.09, 3.08]}, "r2SCAN_splitting_of_top_two_valence_bands_by_strain_and_the_cells_low_symmetry_eV": 0.007, "structure_before_relaxing": {"cell_A": [[6.204, 0.0, 0.0], [-3.102, 5.373, 0.0], [0.0, 0.0, 10.449]], "symbols": ["Al", "N", "Ga", "N", "Ga", "N", "Ga", "N", "Ga", "N", "Al", "N", "Ga", "N", "Ga", "N", "Ga", "N", "Ga", "N", "Ga", "N", "Ga", "N", "Ga", "N", "Ga", "N", "Ga", "N", "Ga", "N"], "positions_A": [[-0.0, 1.791, 1.306], [-0.0, 1.791, 3.265], [1.551, 0.895, 3.918], [1.551, 0.895, 0.653], [-0.0, 1.791, 6.531], [-0.0, 1.791, 8.49], [1.551, 0.895, 9.143], [1.551, 0.895, 5.878], [-1.551, 4.477, 1.306], [-1.551, 4.477, 3.265], [-0.0, 3.582, 3.918], [-0.0, 3.582, 0.653], [-1.551, 4.477, 6.531], [-1.551, 4.477, 8.49], [-0.0, 3.582, 9.143], [-0.0, 3.582, 5.878], [3.102, 1.791, 1.306], [3.102, 1.791, 3.265], [4.653, 0.895, 3.918], [4.653, 0.895, 0.653], [3.102, 1.791, 6.531], [3.102, 1.791, 8.49], [4.653, 0.895, 9.143], [4.653, 0.895, 5.878], [1.551, 4.477, 1.306], [1.551, 4.477, 3.265], [3.102, 3.582, 3.918], [3.102, 3.582, 0.653], [1.551, 4.477, 6.531], [1.551, 4.477, 8.49], [3.102, 3.582, 9.143], [3.102, 3.582, 5.878]]}, "structure_after_relaxing": {"cell_A": [[6.204, 0.0, 0.0], [-3.102, 5.373, 0.0], [0.0, 0.0, 10.429]], "symbols": ["Al", "N", "Ga", "N", "Ga", "N", "Ga", "N", "Ga", "N", "Al", "N", "Ga", "N", "Ga", "N", "Ga", "N", "Ga", "N", "Ga", "N", "Ga", "N", "Ga", "N", "Ga", "N", "Ga", "N", "Ga", "N"], "positions_A": [[-0.0, 1.793, 1.318], [-0.0, 1.831, 3.21], [1.543, 0.899, 3.911], [1.514, 0.913, 0.668], [0.0, 1.799, 6.52], [-0.0, 1.794, 8.457], [1.546, 0.895, 9.147], [1.549, 0.897, 5.851], [-1.548, 4.477, 1.325], [-1.518, 4.459, 3.269], [-0.0, 3.574, 3.9], [0.0, 3.542, 0.662], [-1.541, 4.474, 6.517], [-1.545, 4.478, 8.462], [-0.0, 3.579, 9.149], [0.0, 3.578, 5.79], [3.102, 1.79, 1.312], [3.102, 1.792, 3.247], [4.66, 0.899, 3.911], [4.69, 0.913, 0.668], [3.102, 1.788, 6.53], [3.102, 1.787, 8.473], [4.658, 0.895, 9.147], [4.655, 0.897, 5.851], [1.548, 4.477, 1.325], [1.518, 4.459, 3.269], [3.102, 3.584, 3.923], [3.102, 3.585, 0.644], [1.541, 4.474, 6.517], [1.545, 4.478, 8.462], [3.102, 3.584, 9.133], [3.102, 3.581, 5.861]]}}, "superlattice_before_relaxing": {"cell_A": [[6.204, 0.0, 0.0], [-3.102, 5.373, 0.0], [0.0, 0.0, 30.669]], "symbols": ["Al", "N", "Al", "N", "Al", "N", "Al", "N", "Al", "N", "Al", "N", "Al", "N", "Al", "N", "Al", "N", "Al", "N", "Al", "N", "Ga", "N", "Al", "N", "Al", "N", "Ga", "N", "Al", "N", "Al", "N", "Al", "N", "Al", "N", "Al", "N", "Al", "N", "Al", "N", "Al", "N", "Al", "N", "Al", "N", "Ga", "N", "Ga", "N", "Ga", "N", "Ga", "N", "Al", "N", "Ga", "N", "Ga", "N", "Ga", "N", "Ga", "N", "Ga", "N", "Ga", "N", "Ga", "N", "Ga", "N", "Ga", "N", "Ga", "N", "Al", "N", "Ga", "N", "Ga", "N", "Al", "N", "Ga", "N", "Ga", "N", "Ga", "N", "Ga", "N"], "positions_A": [[0.008, 1.793, 1.251], [0.006, 1.791, 3.143], [1.551, 0.893, 3.743], [1.551, 0.896, 0.635], [0.003, 1.792, 6.236], [0.034, 1.812, 8.132], [1.551, 0.895, 8.751], [1.551, 0.892, 5.644], [-1.551, 4.479, 1.239], [-1.551, 4.481, 3.133], [-0.004, 3.581, 3.732], [-0.002, 3.58, 0.645], [-1.551, 4.478, 6.247], [-1.551, 4.477, 8.154], [-0.007, 3.579, 8.763], [-0.037, 3.564, 5.622], [3.094, 1.793, 1.251], [3.096, 1.791, 3.143], [4.653, 0.898, 3.729], [4.653, 0.898, 0.707], [3.099, 1.792, 6.236], [3.068, 1.812, 8.132], [4.653, 0.904, 8.773], [4.653, 0.935, 5.626], [1.551, 4.47, 1.249], [1.551, 4.474, 3.148], [3.106, 3.581, 3.732], [3.104, 3.58, 0.645], [1.551, 4.475, 6.242], [1.551, 4.44, 8.191], [3.109, 3.579, 8.763], [3.139, 3.564, 5.622], [0.008, 1.793, 11.269], [0.006, 1.791, 13.161], [1.551, 0.893, 13.761], [1.551, 0.896, 10.652], [-1.551, 4.479, 11.256], [-1.551, 4.481, 13.151], [-0.004, 3.581, 13.75], [-0.002, 3.58, 10.662], [3.094, 1.793, 11.269], [3.096, 1.791, 13.161], [4.653, 0.898, 13.746], [4.653, 0.898, 10.724], [1.551, 4.47, 11.266], [1.551, 4.474, 13.165], [3.106, 3.581, 13.75], [3.104, 3.58, 10.662], [-0.0, 1.793, 16.344], [0.0, 1.831, 18.236], [1.543, 0.899, 18.937], [1.514, 0.913, 15.694], [0.0, 1.799, 21.546], [-0.0, 1.794, 23.483], [1.546, 0.895, 24.173], [1.549, 0.897, 20.877], [-1.548, 4.477, 16.351], [-1.518, 4.459, 18.295], [-0.0, 3.574, 18.926], [0.0, 3.542, 15.688], [-1.541, 4.474, 21.543], [-1.545, 4.478, 23.488], [-0.0, 3.579, 24.175], [0.0, 3.578, 20.816], [3.102, 1.79, 16.338], [3.102, 1.792, 18.273], [4.66, 0.899, 18.937], [4.69, 0.913, 15.694], [3.102, 1.788, 21.556], [3.102, 1.787, 23.499], [4.658, 0.895, 24.173], [4.655, 0.897, 20.877], [1.548, 4.477, 16.351], [1.518, 4.459, 18.295], [3.102, 3.584, 18.949], [3.102, 3.585, 15.67], [1.541, 4.474, 21.543], [1.545, 4.478, 23.488], [3.102, 3.584, 24.159], [3.102, 3.581, 20.887], [-0.0, 1.793, 26.772], [0.0, 1.831, 28.664], [1.543, 0.899, 29.365], [1.514, 0.913, 26.122], [-1.548, 4.477, 26.779], [-1.518, 4.459, 28.724], [-0.0, 3.574, 29.355], [0.0, 3.542, 26.117], [3.102, 1.79, 26.767], [3.102, 1.792, 28.702], [4.66, 0.899, 29.365], [4.69, 0.913, 26.122], [1.548, 4.477, 26.779], [1.518, 4.459, 28.724], [3.102, 3.584, 29.377], [3.102, 3.585, 26.098]]}, "superlattice_after_relaxing": {"cell_A": [[6.204, 0.0, 0.0], [-3.102, 5.373, 0.0], [0.0, 0.0, 30.669]], "symbols": ["Al", "N", "Al", "N", "Al", "N", "Al", "N", "Al", "N", "Al", "N", "Al", "N", "Al", "N", "Al", "N", "Al", "N", "Al", "N", "Ga", "N", "Al", "N", "Al", "N", "Ga", "N", "Al", "N", "Al", "N", "Al", "N", "Al", "N", "Al", "N", "Al", "N", "Al", "N", "Al", "N", "Al", "N", "Al", "N", "Ga", "N", "Ga", "N", "Ga", "N", "Ga", "N", "Al", "N", "Ga", "N", "Ga", "N", "Ga", "N", "Ga", "N", "Ga", "N", "Ga", "N", "Ga", "N", "Ga", "N", "Ga", "N", "Ga", "N", "Al", "N", "Ga", "N", "Ga", "N", "Al", "N", "Ga", "N", "Ga", "N", "Ga", "N", "Ga", "N"], "positions_A": [[0.001, 1.797, 1.243], [0.002, 1.793, 3.132], [1.551, 0.893, 3.739], [1.549, 0.897, 0.657], [0.004, 1.792, 6.242], [0.035, 1.812, 8.133], [1.551, 0.896, 8.764], [1.55, 0.893, 5.636], [-1.544, 4.475, 1.235], [-1.547, 4.478, 3.124], [-0.004, 3.582, 3.737], [0.001, 3.578, 0.601], [-1.552, 4.478, 6.253], [-1.552, 4.477, 8.155], [-0.008, 3.579, 8.776], [-0.037, 3.564, 5.62], [3.101, 1.789, 1.249], [3.1, 1.789, 3.135], [4.653, 0.898, 3.735], [4.655, 0.897, 0.662], [3.098, 1.793, 6.24], [3.067, 1.813, 8.132], [4.652, 0.905, 8.782], [4.654, 0.934, 5.625], [1.544, 4.474, 1.241], [1.548, 4.476, 3.136], [3.106, 3.582, 3.729], [3.101, 3.581, 0.667], [1.552, 4.474, 6.254], [1.551, 4.439, 8.196], [3.109, 3.579, 8.778], [3.139, 3.565, 5.615], [0.007, 1.794, 11.285], [0.004, 1.792, 13.169], [1.547, 0.896, 13.783], [1.552, 0.896, 10.662], [-1.55, 4.479, 11.278], [-1.549, 4.48, 13.171], [-0.0, 3.579, 13.776], [-0.003, 3.58, 10.669], [3.095, 1.793, 11.291], [3.099, 1.79, 13.181], [4.657, 0.896, 13.774], [4.652, 0.898, 10.728], [1.55, 4.47, 11.282], [1.549, 4.475, 13.174], [3.102, 3.584, 13.771], [3.105, 3.579, 10.673], [-0.001, 1.794, 16.323], [-0.0, 1.831, 18.227], [1.543, 0.9, 18.922], [1.515, 0.913, 15.672], [-0.0, 1.799, 21.536], [-0.0, 1.793, 23.485], [1.546, 0.895, 24.167], [1.549, 0.896, 20.874], [-1.547, 4.476, 16.334], [-1.518, 4.459, 18.289], [0.0, 3.574, 18.912], [-0.001, 3.543, 15.663], [-1.541, 4.473, 21.533], [-1.546, 4.477, 23.49], [-0.0, 3.578, 24.17], [0.0, 3.578, 20.812], [3.103, 1.79, 16.322], [3.102, 1.792, 18.267], [4.661, 0.899, 18.922], [4.689, 0.914, 15.668], [3.102, 1.788, 21.545], [3.102, 1.787, 23.5], [4.658, 0.895, 24.167], [4.655, 0.896, 20.874], [1.547, 4.477, 16.331], [1.517, 4.459, 18.287], [3.102, 3.584, 18.933], [3.103, 3.585, 15.651], [1.541, 4.473, 21.533], [1.546, 4.477, 23.49], [3.102, 3.584, 24.155], [3.102, 3.581, 20.884], [-0.0, 1.793, 26.773], [-0.0, 1.832, 28.676], [1.543, 0.899, 29.371], [1.514, 0.913, 26.129], [-1.547, 4.476, 26.778], [-1.517, 4.458, 28.735], [0.0, 3.574, 29.364], [0.0, 3.541, 26.124], [3.102, 1.789, 26.766], [3.103, 1.791, 28.711], [4.661, 0.899, 29.372], [4.69, 0.913, 26.129], [1.547, 4.476, 26.778], [1.517, 4.458, 28.735], [3.102, 3.584, 29.381], [3.102, 3.585, 26.105]]}, "run_times": ["r²SCAN+rVV10 relaxation of a strained layer in VASP, 2 runs (32 atoms): 736 to 1,243 s each on 16 vCPUs (AMD EPYC).", "r²SCAN and HSE06 levels of a strained layer in VASP, 2 runs (32 atoms): 827 to 3,158 s each on 16 vCPUs (AMD EPYC, Intel Xeon).", "r²SCAN levels of a strained layer, without and with spin–orbit coupling, in VASP, 2 runs (32 atoms): 411 to 1,049 s each on 16 vCPUs (AMD EPYC, Intel Xeon).", "r²SCAN relaxation of the superlattice in VASP, 2 runs (96 atoms): 1,339 to 1,417 s each on 60 vCPUs (Intel Xeon)."]}